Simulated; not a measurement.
{"formula": "Ta3Au", "space_group": "Pm-3n", "property": "magnetic moments under pressure", "method": {"name": "r²SCAN, from cells of slightly less and more volume with the shape and atoms relaxed, at 0 K", "program": "dft", "known_error": "In our tests of r²SCAN on three strongly magnetic metals, the net moment's fall with pressure was within 12% of the measured one in two of them, but three times too small in YFe₂, and in 29 crystals whose d ln m/d ln V was 1 or more, another meta-GGA found no magnetic order in half, and typically differed by a factor of two in the rest."}, "notes": ["The values leave out spin–orbit coupling."], "caution": "Some of these results are doubtful; see the notes after them.", "structure": {"cell": {"a": 5.21}, "sites": [["Ta", "6c", 0.25, 0, 0.5], ["Au", "2a", 0, 0, 0]], "relaxed_in": "r²SCAN", "starting_structure": "a measured one from the Crystallography Open Database"}, "values": {"log_moment_slope_with_log_volume": -4.1, "hydrostatic_bulk_modulus_GPa": 213}, "ground_state": {"method": "r²SCAN", "program": "dft", "energy_above_hull_meV_per_atom": 54, "magnetic_order": "ferromagnetic", "kind_of_order_is_decided_in_this_method": false}, "notes_on_the_results": {"notes": ["With 2% less and more volume (steps of 0.02 in ln V), and the shape and atoms relaxed, in the same magnetic order, the pressure changes by +4.45 and −4.09 GPa, which is a bulk modulus of 213 GPa.", "The integral of the spin density's size, which is 0.11 μB per atom, changes by +8.51% when squeezed and by −7.88% when stretched, so d ln m/d ln V is −4.10. The net moment changes by +0.037 and −0.034 μB per formula unit.", "Its elastic constants didn't settle whether the structure is mechanically stable, and these results are for it with its symmetry kept.", "The remaining notes are on the crystal's structure and ground state.", "The magnetic order is undecided, since the lowest states are too close to rank with confidence. DFT often gives a metal weak moments that the real one lacks, so this one's may not be real."]}, "run_times": {"this_property": ["r²SCAN relaxation in a fixed cell, 3 runs (8 atoms, 686 k-points, spin-polarised, 1 step): 15 to 22 s each on 16 vCPUs (AMD EPYC), summing to 54 s."]}}